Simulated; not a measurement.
{"formula": "BaCu2GeS4", "space_group": "P3_121", "property": "an insulator's gap by self-consistent GW, with excitons in the screening", "method": {"name": "QSGW with the vertex, starting from the crystal as relaxed in r²SCAN", "program": "VASP 6.6.1; our DFT code", "as_run": ["QSGW with the vertex, by VASP on top of our DFT code's G₀W₀, on the structure that r²SCAN relaxed in our DFT code, without spin–orbit coupling or phonons. Starting from HSE06, the levels and orbitals are iterated in both G and the screening, first plainly and then with the attraction between electrons and holes in the screening."], "in_general": "Quasiparticle self-consistent GW, with a vertex that adds the attraction between electrons and holes to its screening, and so removes most of plain QSGW's excess. A like method missed measured gaps by 0.3 eV on average over 101 crystals (Großmann and colleagues, 2025). Spin–orbit coupling and phonons, which both narrow gaps, are left out. Our DFT code calculates the first step and VASP the further cycles. Our own scripts extrapolate the first step in plane waves and k-points, add the cycles' change, corrected for their coarse mesh, and interpolate onto denser bands.", "caveats": ["The vertex's step is from 4 k-points, with 87 filled bands and 28 empty ones. The numerical error is about ±0.30 eV, its largest part from the vertex's bands and cycles.", "Where copper's filled d levels form the valence top the vertex makes the gap too narrow, by 0.2 eV in our one test and by 0.4 to 0.8 in two published ones."]}, "notes": ["QSGW with the vertex, by VASP on top of our DFT code's G₀W₀, on the structure that r²SCAN relaxed in our DFT code, without spin–orbit coupling or phonons. Starting from HSE06, the levels and orbitals are iterated in both G and the screening, first plainly and then with the attraction between electrons and holes in the screening.", "The attraction between electrons and holes makes the electrons screen more strongly, and that is what narrows the gap.", "Where copper's filled d levels form the valence top the vertex makes the gap too narrow, by 0.2 eV in our one test and by 0.4 to 0.8 in two published ones."], "values": {"band_gap_by_QSGW_with_the_vertex_in_eV": null, "least_direct_gap_by_QSGW_with_the_vertex_in_eV": null}, "structure": {"cell": {"a": 6.229, "c": 15.446}, "sites": [["Ba", "3a", 0.4318, 0, "1/3"], ["Cu", "6c", 0.0684, 0.4218, 0.4221], ["Ge", "3b", 0.2886, 0, "5/6"], ["S", "6c", 0.0461, 0.5306, 0.0528], ["S", "6c", 0.0944, 0.7632, 0.498]], "relaxed_in": "r²SCAN", "starting_structure": "a measured one from the Crystallography Open Database"}, "notes_on_the_results": {"notes": ["Band gap by QSGW with the vertex: not settled. It is roughly 2.8 eV, but the error is too large to count it.", "Between the two edge states HSE06 gives a gap of 2.40 eV, one step of GW from it gives 2.48, QSGW gives 3.00 and QSGW with the vertex gives 2.83."], "on_the_method": {"caveats": ["It was published in P3₁, but has P3₁21 within 0.1 Å."]}}, "run_times": {"this_calculation": ["Our DFT code, G₀W₀@HSE06 quasiparticle energies with their ground state (24 atoms, 4 k-points, 1,308 bands, 100 eV screening cutoff): 2.6 min on 4 vCPUs (AMD EPYC).", "Our DFT code, G₀W₀@HSE06 quasiparticle energies with their ground state (24 atoms, 9 k-points, 1,308 bands, 100 eV screening cutoff): 82 s on 16 vCPUs (AMD EPYC).", "Our DFT code, G₀W₀@r²SCAN quasiparticle energies with their ground state, 2 runs (24 atoms, 1 k-point): 31 s (1,308 bands, 100 eV screening cutoff) and 86 s (1,397 bands, 105 eV screening cutoff) on 4 vCPUs (AMD EPYC).", "Our DFT code, G₀W₀@r²SCAN quasiparticle energies with their ground state (24 atoms, 1 k-point, 2,627 bands, 165 eV screening cutoff): 35 s on 16 vCPUs (AMD EPYC).", "Our DFT code, G₀W₀@r²SCAN quasiparticle energies with their ground state (24 atoms, 1 k-point, 5,070 bands, 260 eV screening cutoff): 69 s on 60 vCPUs (Intel Xeon).", "Our DFT code, r²SCAN single point with band energies (24 atoms, 36 k-points, bands at 2 k-points): 28 s on 4 vCPUs (AMD EPYC)."]}}